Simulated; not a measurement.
{"series": "Capture at the (-1/-2) level of B on an anion's site, in several hosts", "what_changes": "the host", "about": "These values are gathered from the members' own records, and the series may have further members that aren't given here. A pair of members is compared in the methods that have both. The methods disagree on it if two put it in opposite orders, each by more than any stated margin, and it's otherwise too close to tell if one is within that margin. Signs are counted likewise. A percentage is null where the mean size is within the margin. Agreement between methods doesn't show that they're right.", "quantities": [{"quantity": "the level above the valence band, in eV", "methods_and_checks": ["DFT, in supercells of 120 to 224 sites, with the screened hybrid HSE06, r²SCAN with 1/ε∞ of exact exchange (DD-r²SCAN), the middle-range hybrid HISS and plain r²SCAN. Each has its own band edges and its own curves, along the line between the two charges' minima. A small v is a vacancy. HSE06's levels passed their lab check, missing 55 measured ones, mostly in Si, Ge and GaN, by 0.13 eV on average (10% of the gap), while HISS's and r²SCAN's failed it. HSE06's differences within a host missed by 0.14 eV, nearly their own mean size, its only three in oxides were about 0.4 eV too shallow, and no gate oxide or silicon nitride was checked."], "members": [{"member": "B_N in bulk hexagonal BN", "note": "Its own record has further notes.", "HSE06": 4.64, "DD-r²SCAN": 5.44, "HISS": 5.38, "r²SCAN": 4.08}, {"member": "B_N in cubic BN", "note": "Its own record has further notes.", "HSE06": 3.84, "DD-r²SCAN": 4.28, "HISS": 4.34, "r²SCAN": 3.28}], "agreement": {"margin": 0.03, "all methods": {"on_each_member's_sign": {"agree": 2, "disagree": 0}, "on_each_pair's_order": {"agree": 1, "disagree": 0}}, "DD-r²SCAN against HSE06": {"on_each_member's_sign": {"agree": 2, "disagree": 0}, "on_each_pair's_order": {"agree": 1, "disagree": 0}, "mean_difference": 0.62, "mean_absolute_difference_as_percent_of_the_mean_size": 14.6, "mean_absolute_difference_in_changes_between_members_as_percent_of_their_mean_size": 45.0}, "HISS against HSE06": {"on_each_member's_sign": {"agree": 2, "disagree": 0}, "on_each_pair's_order": {"agree": 1, "disagree": 0}, "mean_difference": 0.62, "mean_absolute_difference_as_percent_of_the_mean_size": 14.6, "mean_absolute_difference_in_changes_between_members_as_percent_of_their_mean_size": 30.0}, "r²SCAN against HSE06": {"on_each_member's_sign": {"agree": 2, "disagree": 0}, "on_each_pair's_order": {"agree": 1, "disagree": 0}, "mean_difference": -0.56, "mean_absolute_difference_as_percent_of_the_mean_size": 13.2, "mean_absolute_difference_in_changes_between_members_as_percent_of_their_mean_size": 0.0}}}, {"quantity": "the mean of the two charges' relaxation energies, in eV", "methods_and_checks": ["DFT, in supercells of 120 to 224 sites, with the screened hybrid HSE06, r²SCAN with 1/ε∞ of exact exchange (DD-r²SCAN), the middle-range hybrid HISS and plain r²SCAN. Each has its own band edges and its own curves, along the line between the two charges' minima. A small v is a vacancy. These missed their lab check: 20 in HSE06, mostly in GaN, were too large by 0.17 eV on average (53% of their mean), as an offset and not a factor, though changes within a host were good to 28%."], "members": [{"member": "B_N in bulk hexagonal BN", "note": "Its own record has further notes.", "HSE06": 1.04, "DD-r²SCAN": 1.1, "HISS": 1.14, "r²SCAN": 0.97}, {"member": "B_N in cubic BN", "note": "Its own record has further notes.", "DD-r²SCAN": 0.82, "HISS": 0.84, "r²SCAN": 0.74}]}, {"quantity": "the classical barrier to capturing an electron, in eV, where the level is in the gap and the curves give one under 2.5", "methods_and_checks": ["DFT, in supercells of 120 to 224 sites, with the screened hybrid HSE06, r²SCAN with 1/ε∞ of exact exchange (DD-r²SCAN), the middle-range hybrid HISS and plain r²SCAN. Each has its own band edges and its own curves, along the line between the two charges' minima. A small v is a vacancy. These missed their lab check: half of 16 in HSE06 were 0.12 to 2.3 eV where the measured activation energy is under 0.09, so a high one doesn't show that the real capture is slow."], "members": [{"member": "B_N in bulk hexagonal BN", "note": "Its own record has further notes.", "HSE06": 0.0, "HISS": 0.0, "r²SCAN": 0.02}, {"member": "B_N in cubic BN", "note": "Its own record has further notes."}]}]}